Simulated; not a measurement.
{"formula": "SrAgScS3", "space_group": "P2_1/m", "property": "lattice thermal conductivity", "of": {"temperature_K": 300}, "method": {"name": "the phonons' Boltzmann equation with three-phonon, four-phonon and isotope scattering, and wave-like tunnelling between branches, on forces from r²SCAN", "program": "The DFT code, phono3py 4.13 and FourPhonon 1.3, with our own scripts for the force constants", "known_error": "In our tests near 300 K, some in PBEsol, crystals that were too anharmonic for this method or had imaginary modes came out at 0.3 to 4 times the measured value."}, "notes": ["The crystal is taken as perfectly ordered, and any mixing of its elements on one kind of site, as in a solid solution, would usually lower the conductivity, and greatly if their masses differ widely.", "Wavevectors q are in the reciprocal axes of the conventional cell.", "The remaining notes are on the crystal's structure and ground state.", "r²SCAN puts Cu's and Ag's filled d levels too high, so such a compound's gap is typically 0.6 to 1.1 eV too narrow, and can close."], "caution": "Some of these results are doubtful; see the notes after them.", "values": {"conductivity_W_per_m_K": null}, "structure": {"cell": {"a": 7.842, "b": 3.927, "c": 8.855, "beta": 106.18}, "sites": [["Ag", "2e", 0.1014, 0.25, 0.091], ["Sr", "2e", 0.2164, 0.25, 0.7491], ["Sc", "2e", 0.6764, 0.25, 0.6573], ["S", "2e", 0.1045, 0.25, 0.3717], ["S", "2e", 0.5519, 0.25, 0.3556], ["S", "2e", 0.7226, 0.25, 0.9664]], "relaxed_in": "r²SCAN", "starting_structure": "a calculated one from the Alexandria database"}, "ground_state": {"method": "r²SCAN", "program": "dft", "energy_above_hull_meV_per_atom": 45, "magnetic_order": "none"}, "notes_on_the_results": {"notes": ["The conductivity isn't settled, since at 300 K the calculated widths of its phonons are on average 8.1% of their frequencies, and we trust this perturbation theory only up to 8%. The fitted force constants give no imaginary phonon.", "The solution itself came to 1.19 W/(m K), as a mean over directions. That and the figures below may be far off, and count as no values. In our tests, crystals that were too anharmonic mostly came out at 0.4 to 0.9 times their measured conductivities, but CuI at 4 times. The force constants were fitted to the forces in 118 randomly displaced supercells, with Born charges found by perturbation theory with r²SCAN.", "By direction, the solution came to 0.99 W/(m K) along a, 1.59 along b and 0.96 along c, and its principal values are 0.93, 1.05 and 1.59. The lowest lies 29° from c.", "The heat capacity is 1.77 MJ/(m³ K). In displacements as large as classical thermal motion's, the cubic forces are 20% of the harmonic ones. The strongest bonds set that figure, which says little of a loosely held atom. Over all the modes, most of which carry little heat, the phonons' widths are on average 8.1% of their frequencies. Four-phonon collisions make 16% of the scattering of those that carry the heat.", "Half of the heat is carried by phonons below 30 cm⁻¹, and nine tenths below 159, in a spectrum that reaches 345. Half is carried by free paths of over 34 nm, in modes that hold 0.23% of the heat capacity. Half is carried by phonons that are faster than 2.5 km/s, and half by those that live longer than 13 ps. These medians follow whichever modes still carry the heat, so more scattering can raise them.", "By frequency, in steps of 25 cm⁻¹ from zero, the shares of the heat are 38, 32, 4, 5, 6, 4, 3, 2, 1 and 1%, with 4% above 250. By branch, counted from the lowest at each wavevector, the first 6 carry 29, 21, 21, 1, 1 and 1%, and the other 30 together 27%.", "These are the 8 modes with the largest shares of the heat on this mesh of 735 wavevectors, each with its number of equivalent wavevectors, its frequency, speed and lifetime, and their joint share: branch 1 at q = (1/7, 0, 0), ×2, 18 cm⁻¹, 2.7 km/s, 88 ps, 5.5%; branch 2 at q = (0, 0, 1/7), ×2, 16 cm⁻¹, 2.7 km/s, 72 ps, 4.1%; branch 3 at q = (1/7, 0, 0), ×2, 23 cm⁻¹, 3.4 km/s, 40 ps, 3.9%; branch 1 at q = (0, 0, 1/7), ×2, 14 cm⁻¹, 2.8 km/s, 63 ps, 3.8%; branch 3 at q = (0, 1/15, 0), ×2, 30 cm⁻¹, 4.8 km/s, 20 ps, 3.7%; branch 1 at q = (0, 1/15, 0), ×2, 16 cm⁻¹, 2.7 km/s, 63 ps, 3.6%; branch 1 at q = (1/7, 1/15, 0), ×4, 20 cm⁻¹, 2.1 km/s, 43 ps, 2.8%; branch 3 at q = (0, 0, 1/7), ×2, 27 cm⁻¹, 4.6 km/s, 17 ps, 2.8%. The modes nearest Γ also stand for the longer waves that the mesh misses, so their shares, and those of the lowest frequencies, depend on the mesh. The four-phonon rates are sampled at random, so the lifetime and share of a mode that is scattered mostly that way can be far off.", "It would be 20% higher without four-phonon scattering, the same with one isotope of each element, and the same by relaxation times. Tunnelling between modes gives 19% of it, or 0.23 W/(m K), which is left out of the shares of the heat above. Our own correction for the longest sound waves, which phono3py's mesh samples poorly, gives 16% of the conductivity. In grains of 100 nm, whose walls scatter every phonon, it is 0.88 W/(m K), or 74% as much. That includes 0.23 W/(m K) of tunnelling, which was calculated again with the walls' scattering added to the modes' widths. Of the heat in those grains, tunnelling aside, half is carried below 41 cm⁻¹ and nine tenths below 196, and the lowest three branches carry 58%. With tunnelling, the conductivity within such a grain is 0.65 W/(m K) along a, 1.30 along b and 0.66 along c. Tunnelling isn't calculated again for the mean values without four-phonon scattering and with one isotope of each element, but is held at 0.23 W/(m K).", "By the fitted force constants, the lowest optical mode at Γ is 50 cm⁻¹, with 49% of its kinetic energy on Ag, 34% on Sr and 12% on S; and the lowest mode of the waves that double the cell, at q = (0, 1/2, 0), is 23 cm⁻¹, with 89% of its kinetic energy on Ag. Under 40 cm⁻¹ the fit can be off by tens of cm⁻¹, and can hide a weak instability. A mode can be low because its atoms are heavy, so these shares needn't show which atom is held most loosely.", "At 300 K its phonons are strongly damped. Heat then also shifts their frequencies, which is left out, and can change the value by a third or more.", "A separate calculation of its harmonic spectrum, by frozen waves, found no imaginary mode at its own wavevectors."]}, "run_times": {"this_property": ["Drawing of randomly displaced supercells: 1 s on 4 vCPUs (AMD EPYC).", "r²SCAN single point, 98 runs: from 9 s (60 atoms, 4 k-points) to 31 s (60 atoms, 18 k-points) on 16 vCPUs (AMD EPYC), summing to 24 min.", "r²SCAN single point, 24 runs: from 20 s (48 atoms, 5 k-points) to 29 s (36 atoms, 2×2×2 k-mesh) on 4 vCPUs (AMD EPYC), summing to 9.9 min.", "r²SCAN DFPT permittivity and Born charges with their ground state (12 atoms, 80 k-points, further k-points of its own for the field's response): 40 s on 16 vCPUs (AMD EPYC).", "phono3py and FourPhonon, phonon Boltzmann transport with three-phonon scattering and randomly sampled four-phonon processes, after a fit of force constants to given forces (12 atoms, 735 three-phonon q-points): 6.3 min on 16 vCPUs (AMD EPYC).", "Together these used 8.8 vCPU-hours."]}}